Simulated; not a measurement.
{"formula": "Hf0.952Mo0.048S2", "space_group": "P-3m1", "property": "random alloy", "of": {"alloy": "Hf1-xMoxS2", "x": 0.048}, "method": {"name": "r²SCAN+rVV10 on a special quasirandom cell of 63 atoms, at 0 K and without the entropy of mixing; the gap is HSE06's without spin–orbit coupling, from that cell's highest filled level to its lowest empty one", "program": "The DFT code, and icet 4.0 for the arrangement", "known_error": "In our one test on a magnet of a 4d or 5d metal HSE06's gap was about 2 eV wider than the measured one, and in 44 magnetic insulators of 3d metals it missed by 0.7 eV on average."}, "notes": ["The gap is that of one small arrangement, whose outermost levels may lie on a few atoms, so it can differ in a larger cell.", "In our tests two codes' mixing energies differed by up to 1.3 meV per atom, which here would be 0.09 eV in the interaction parameter.", "Without a U, r²SCAN's gap in a compound with moments on an open d shell can be several times too narrow, or missing.", "HSE06 can hold up the moments of an open d shell, and open a false gap in a compound that is really a metal, or make a real gap far too wide.", "The cell holds a single Mo atom, so it shows an isolated impurity and no clusters.", "The distances are means over each shared site's 6 nearest atoms.", "The formation energy is relative to hcp Hf, bcc Mo and orthorhombic S₈."], "caution": "Some of these results are doubtful; see the notes after them.", "structure": {"cell": {"a": 3.62, "c": 5.874}, "sites": [[{"Hf": 0.952, "Mo": 0.048}, "1a", 0, 0, 0], ["S", "2d", "1/3", "2/3", 0.2451]], "relaxed_in": "r²SCAN+rVV10", "starting_structure": "one between the relaxed HfS2 and MoS2, both begun in the structure of HfS2, which is a calculated one from the Materials Project"}, "values": {"band_gap_eV": 1.07, "mixing_energy_meV_per_atom": 11.4, "interaction_parameter_eV_per_shared_site": 0.757, "formation_energy_eV_per_atom": -1.742, "net_spin_moment_μB_per_atom": 0.03, "mean_sizes_of_spin_moments_in_atomic_spheres_μB": {"Mo": 1.28}, "density_g_per_cm3": 5.95, "volume_Å3_per_atom": 22.22, "volume_above_vegards_law_percent": 0.3, "mean_nearest_neighbour_distances_Å": {"Hf–S": 2.54, "Mo–S": 2.48}}, "ground_state": {"method": "r²SCAN+rVV10", "program": "dft", "energy_above_hull_meV_per_atom": 25}, "notes_on_the_results": {"notes": ["By a learned potential, MoS2 would distort in this structure and gain 77 meV per atom. Its energy and volume leave that out, while the alloy's cell was free to distort, so the mixing energy may be too low, and the departure from Vegard's law may be the distortion's.", "Among measured and predicted phases the hull is of HfS2 (P-3m1) and MoS2 (P6_3/mmc), and lies 14 meV per atom below the end members in this structure, from which the mixing energy is taken.", "Neither end member was found to have moments, and the cell was started with parallel spins on Mo. Another cell, which was started without spin, gave a mixing energy of 23.3 meV per atom, at x = 0.0476. No other start was tried, so a lower state may exist.", "One atom has most of the cell's spin, so the net moment is an isolated impurity's, and tells of no order.", "The structure is the supercell's average, in HfS2's symmetry, and the atoms lie up to 0.08 Å from its sites. A learned potential took the relaxation's first steps, and DFT finished it."]}, "run_times": {"this_property": ["r²SCAN+rVV10 single point, 2 runs (3 atoms): 5 s (144 k-points) and 11 s (196 k-points, spin-polarised) on 4 vCPUs.", "r²SCAN+rVV10 relaxation, 2 runs (3 atoms): 4 s (196 k-points, 6 steps) and 17 s (700 k-points, 5 steps) on 4 vCPUs.", "r²SCAN+rVV10 single point with band energies, 3 runs (3 atoms, 196 k-points): from 5 s (bands at 70 k-points) to 6 s (bands at 119 k-points) on 4 vCPUs (AMD EPYC), summing to 16 s.", "r²SCAN+rVV10+SOC single point with band energies (3 atoms, 144 k-points, bands at 11 k-points): 6 s on 4 vCPUs (AMD EPYC).", "The learned potential PET-MAD, first guess at the structure, which DFT may not use (3 atoms): 14 s on 4 vCPUs (Intel Xeon).", "r²SCAN+rVV10 single point, 8 runs: from 5 s (3 atoms, 726 k-points, light settings) to 9 s (3 atoms, 196 k-points, spin-polarised) on 4 vCPUs (AMD EPYC), summing to 54 s.", "r²SCAN+rVV10 single point, 6 runs: from 6 s (6 atoms, 432 k-points, spin-polarised, light settings) to 9.8 min (63 atoms, 90 k-points, spin-polarised) on 16 vCPUs (AMD EPYC), summing to 15 min.", "r²SCAN+rVV10 relaxation, 3 runs (3 atoms): from 8 s (288 k-points, 5 steps) to 12 s (972 k-points, 8 steps) on 4 vCPUs (AMD EPYC), summing to 28 s.", "r²SCAN+rVV10 relaxation, 3 runs: from 13 s (3 atoms, 4,356 k-points, 7 steps) to 15 min (63 atoms, 36 k-points, spin-polarised, 5 steps) on 16 vCPUs (AMD EPYC), summing to 20 min.", "r²SCAN+rVV10 single point with band energies (3 atoms, 1,029 k-points, bands at 452 k-points): 11 s on 4 vCPUs (AMD EPYC).", "r²SCAN+rVV10 single point with band energies, 3 runs (63 atoms, 90 k-points, spin-polarised): from 11 min (bands at 15 k-points) to 26 min (bands at 97 k-points) on 16 vCPUs (AMD EPYC), summing to 50 min.", "The learned potential PET-OMat, relaxations of the shaken end members, with the choice of their supercell (63 atoms): 56 s on 4 vCPUs (AMD EPYC).", "icet and the learned potential PET-OMat, search for a special quasirandom structure, and its relaxation to start DFT from (63 atoms): 73 s on 4 vCPUs (AMD EPYC).", "r²SCAN+rVV10 relaxation, unconverged, 3 runs (63 atoms, 36 k-points): from 7.0 min (6 steps) to 20 min (spin-polarised, 6 steps) on 16 vCPUs (AMD EPYC), summing to 34 min.", "HSE06 single point with band energies (63 atoms, 4 k-points, bands at 3 k-points, spin-polarised): 6.2 min on 32 vCPUs (AMD EPYC).", "Together these used 35 vCPU-hours.", "Of these, the runs added for a random alloy's supercell (methods run: r²SCAN+rVV10, a learned potential, HSE06) used 35 vCPU-hours.", "A calculation may also rest on runs that weren't added for it.", "Its runs, timed or not, include those on its pure end members."]}}